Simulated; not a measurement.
{"formula": "CuSnBr3", "space_group": "C2/m", "property": "spin–orbit splittings at the band edges", "method": {"name": "r²SCAN with spin–orbit coupling", "program": "dft", "known_error": "In our tests on 11 semiconductors with no atom heavier than tellurium, r²SCAN's split-off energies were typically 5% under the measured ones (in Carrier and Wei, arXiv:cond-mat/0403409), while its gaps are usually too narrow, and its spin splittings have had only one test against measurement (Sakano et al., arXiv:1205.3005)."}, "notes": ["The bands, and so the gap, were made self-consistent with spin–orbit coupling, with no atom moved.", "The crystal has an inversion, which with time reversal keeps every level twofold, so no band's spins are split.", "Coordinates of k are in the reciprocal axes of the conventional cell.", "The remaining notes are on the crystal's structure and ground state.", "r²SCAN binds monovalent Cu in halides too weakly against divalent Cu and the metal, by 0.3 to 0.5 eV for each Cu atom in our tests against measurement. So it makes the real CuCl, CuBr and CuI unstable, and halides with less Cu too stable.", "r²SCAN+rVV10 puts Cu's and Ag's filled d levels too high, so such a compound's gap is typically 1 to 2 eV too narrow, and can close."], "caution": "The crystal's structure or ground state is in some doubt; see the notes after the results.", "structure": {"cell": {"a": 13.066, "b": 4.148, "c": 10.509, "beta": 97.66}, "sites": [["Cu", "4i", 0.0252, 0, 0.3884], ["Sn", "4i", 0.3294, 0, 0.2002], ["Br", "4i", 0.1287, 0, 0.9708], ["Br", "4i", 0.158, 0, 0.577], ["Br", "4i", 0.4527, 0, 0.7337]], "relaxed_in": "r²SCAN+rVV10", "starting_structure": "a calculated one from the Alexandria database"}, "values": {"r²SCAN_gap_without_the_coupling_eV": 1.6, "r²SCAN_gap_with_the_coupling_eV": 1.56, "valence_top_at": "near k = (0.02, 0.02, −0.5)", "conduction_bottom_at": "zone-boundary point k = (1, 0, 0)", "valence_spin_splitting_meV": 0, "valence_spin_splitting_coefficient_α_eV_Å": 0, "conduction_spin_splitting_meV": 0, "conduction_spin_splitting_coefficient_α_eV_Å": 0}, "ground_state": {"method": "r²SCAN+rVV10", "program": "dft", "energy_above_hull_meV_per_atom": 47, "magnetic_order": "none"}, "notes_on_the_results": {"notes": ["Without the coupling, neither edge is a threefold level that lies clear of the other bands, so no split-off energy is given.", "The remaining notes are on the crystal's structure and ground state.", "The crystal's relaxation moved far from the starting structure."]}, "run_times": {"this_property": ["r²SCAN single point, 2 runs (10 atoms): 11 s (40 k-points) and 18 s (144 k-points) on 4 vCPUs (Intel Xeon).", "r²SCAN single point with band energies (10 atoms, 40 k-points, bands at 87 k-points): 7 s on 16 vCPUs (AMD EPYC).", "r²SCAN single point with band energies, 2 runs (10 atoms, 40 k-points): 17 s (bands at 15 k-points) and 25 s (bands at 43 k-points) on 4 vCPUs (Intel Xeon).", "r²SCAN+SOC single point with band energies (10 atoms, 40 k-points, with a search for the band edges over many further k-points): 16 s on 16 vCPUs (Intel Xeon).", "Together these used 11 vCPU-minutes."]}}